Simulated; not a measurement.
{"formula": "CuVO3", "space_group": "R-3", "property": "electric field gradients and quadrupole couplings", "method": {"name": "r²SCAN", "program": "dft", "known_error": "In our tests on 74 crystals, 83 quadrupole couplings of various elements lay typically 10% from the measured ones, and within 25% four times in five, though small ones can be far off."}, "notes": ["The gradients are for atoms at rest. Vzz is the tensor's principal value of largest size. A coupling is the size of eQVzz/h, for the isotope's tabulated quadrupole moment Q (Stone, IAEA, INDC(NDS)-0833, 2021).", "The remaining notes are on the crystal's structure and ground state.", "r²SCAN puts Cu's and Ag's filled d levels too high, so such a compound's gap is typically 0.8 to 1.5 eV too narrow, and can close."], "values": {"sites": {"Cu": {"Vzz_1e21_V_per_m2": 1.6, "asymmetry": 0.0, "Vzz_axis": "along c", "isotope": "63Cu", "quadrupole_coupling_size_MHz": 8.52, "highest_NQR_line_MHz": 4.26}, "V": {"Vzz_1e21_V_per_m2": 3.78, "asymmetry": 0.0, "isotope": "51V", "quadrupole_coupling_size_MHz": 4.75, "highest_NQR_line_MHz": 1.02}, "O": {"Vzz_1e21_V_per_m2": -2.93, "asymmetry": 0.78, "isotope": "17O", "quadrupole_coupling_size_MHz": 1.81, "highest_NQR_line_MHz": 0.497}}}, "structure": {"cell": {"a": 4.929, "c": 14.057}, "sites": [["Cu", "6c", 0, 0, 0.1415], ["V", "6c", 0, 0, 0.3552], ["O", "18f", 0.0078, 0.37, 0.9237]], "relaxed_in": "r²SCAN", "starting_structure": "a calculated one from the Materials Project"}, "ground_state": {"method": "r²SCAN", "program": "dft", "energy_above_hull_meV_per_atom": 0, "magnetic_order": "none"}, "notes_on_the_results": {"notes": ["By Löwdin's projections, Cu's d orbitals hold 9.57 electrons, and dxy + dx²−y² − (dxz + dyz)/2 − dz² is 0.00, with z along the axis of Vzz. These counts move charge from anions to cations, so they compare only between sites with like neighbours, and to about 0.03 electron. A positive imbalance makes Vzz more positive, but uneven p orbitals, which aren't counted, often outweigh it."]}, "run_times": {"this_property": ["r²SCAN single point with electric field gradients (10 atoms, 432 k-points): 7 s on 4 vCPUs (AMD EPYC).", "r²SCAN single point (10 atoms, 432 k-points): 8 s on 4 vCPUs (AMD EPYC).", "Together these used 60 vCPU-seconds."]}}